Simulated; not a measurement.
{"formula": "WN2", "space_group": "Fd-3m", "property": "point defect", "of": {"defect": "O on N's site"}, "method": {"name": "HSE06 supercell at one k-point, with the atoms held where r²SCAN left them after a search in PBEsol, and corrected for its size", "program": "VASP 6.6.1, with our DFT code for the band gap and the permittivities, and pydefect 0.10.1 for the correction"}, "notes": ["Charges from +1 to −1 were calculated, in a supercell of 48 atoms whose images lie 12.0 Å apart. There, at one mean-value k-point, away from Γ, VASP relaxed nine defect structures with PBEsol, and then, with r²SCAN, the best at each charge that the defect held. A relaxation stops, often at its first step in the second functional, once it is predicted to gain under 4 meV more in the first or 8 meV in the second, and that gain is counted. One that runs out of steps may have up to 50 meV left. The size correction (after Kumagai and Oba) uses a static permittivity of 24.", "Only the nearest neighbours are listed, so longer bonds may be left out.", "A shallow level's depth isn't the hybrid's own, since the model takes its mass and permittivity from the study in r²SCAN."], "caution": "Some of these results are doubtful; see the notes after them.", "structure": {"origin_choice": 2, "cell": {"a": 8.504}, "sites": [["W", "8a", 0.125, 0.125, 0.125], ["N", "16c", 0, 0, 0]], "relaxed_in": "r²SCAN", "starting_structure": "a calculated one from the Materials Project"}, "values": {"host_band_gap_eV": 1.38, "stable_charges": [1, 0], "further_charges_may_be_stable": true, "transition_levels": [{"charges": "+1/0", "above_valence_band_eV": 1.38, "below_conduction_band_eV": 0.0, "kind": "shallow donor"}]}, "ground_state": {"method": "r²SCAN", "program": "our DFT code", "energy_above_hull_meV_per_atom": 166, "magnetic_order": "none"}, "notes_on_the_results": {"notes": ["VASP then ran HSE06 on two of the defect's structures and on the perfect cell, with the atoms held. Those are the states that were stable in r²SCAN or might become so, and the hybrid hasn't tested any other charge. The valence-band top is the perfect cell's highest level, moved by r²SCAN's step from its k-point to the true top, and the gap of 1.4 eV is HSE06's by our DFT code. These values leave out spin–orbit coupling, which narrows the ground state's gap by 0.05 eV.", "As the Fermi level rises through the gap, the defect's charge goes from +1 to 0. (+1/0) is shallow: no deeper state of its electron was found, and a hydrogen-like model with a calculated band mass of 0.23 free-electron masses binds it by under 0.01 eV. No negative state was found to be stable in the gap.", "Counting from the valence-band top, the study from r²SCAN's energies, in the same gap, has (+1/0) shallow, under 0.01 eV from the conduction-band bottom by a hydrogen-like model.", "At a charge of +1, it has 2 W at 1.87 Å, where N had 2 W at 1.84 Å, and lies 0.3 Å off the site.", "At a charge of −1 the extra electrons spread widely from each of the search's usual starting structures that settled in PBEsol, whose conduction band lies too low. So two distorted starting structures were relaxed again at a k-point where that band lies 0.29 eV higher. None gave a settled structure with those electrons localised in the gap. A DX centre isn't ruled out.", "The remaining notes are on the crystal's structure and ground state.", "The crystal's relaxation moved far from the starting structure.", "The crystal's relaxation began in space group I-42d with 6 atoms in the primitive cell, and ended within 0.03 Å of the higher symmetry of space group Fd-3m.", "Another structure of this formula, one from the Materials Project in space group P6_3/mmc, lies 59 meV per atom below the crystal.", "At its size, the gap in r²SCAN is typically 20 to 40% too narrow, by our tests, and can be under half the real one."], "on_the_method": {"known_error": "Twenty donors' levels were 0.13 eV from measured ones on average, but the eight deeper than 0.1 eV were 0.3 off and the worst 1.2."}}, "run_times": {"this_property": ["Our DFT code, r²SCAN single point (6 atoms, 6×6×6 k-mesh): 8 s on 4 vCPUs (AMD EPYC).", "Our DFT code, HSE06 single point with band energies (6 atoms, 5×5×5 k-mesh, bands at 1 k-point): 33 s on 16 vCPUs (AMD EPYC).", "Our DFT code, HSE06 single point (6 atoms, 5×5×5 k-mesh): 28 s on 16 vCPUs (AMD EPYC).", "Our DFT code, r²SCAN single point with band energies (6 atoms, 5×5×5 k-mesh, bands at 4 k-points): 5 s on 4 vCPUs (AMD EPYC).", "Our DFT code, r²SCAN DFPT Γ-point phonons, permittivity and Born charges with their ground state (6 atoms, 5×5×5 k-mesh, 8×8×8 k-mesh for the density and further k-points of its own for the field's response): 36 s on 16 vCPUs (AMD EPYC).", "pydefect, finite-size charge corrections, 10 runs: 2 to 3 s each on 4 vCPUs, summing to 24 s.", "Its runs, timed or not, include those on the perfect crystal, and the semilocal search for the defect's structures."]}}